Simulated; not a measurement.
{"formula": "CaZrAl4", "space_group": "F-43m", "property": "optical response and colour of a metal", "method": {"name": "r²SCAN", "program": "dft", "known_error": "In our tests on 21 metals, its reflectance near 633 nm missed the measured one by 4 percentage points in the median, but by 19 to 28 in copper, TiN and AuAl₂, and in an earlier test by 38 in VN."}, "notes": ["The spectrum is that of independent particles, without local fields or spin–orbit coupling. The free electrons' damping isn't calculated, but taken as 0.1 eV. The transitions between bands are smeared by 0.1 eV, and their lifetimes, which would smooth peaks and dips, are left out.", "A reflectance is a flat surface's at normal incidence, and the colour is that of its mirror reflection in daylight. They and ε are means over polarisations. The film is free-standing and has that mean ε, and the sunlight is AM1.5G. The sphere is far smaller than the wavelength, and a value for a range is a mean over photon energy. The dip is the lowest clear local minimum from 390 to 750 nm, and its place is only rough.", "The lowest plasmon is taken as the first energy at which ε₁ rises through zero with an ε₂ under 2, or under 5 if that zero is sharp. The strongest peak of energy loss can lie far higher. Over 8 eV ε₁ often grazes zero, so the plasmon can be many eV wide, and another zero could have counted. Its energy hasn't been tested against measurement."], "structure": {"cell": {"a": 7.706}, "sites": [["Ca", "4a", 0, 0, 0], ["Zr", "4c", 0.25, 0.25, 0.25], ["Al", "16e", 0.6245, 0.6245, 0.6245]], "relaxed_in": "r²SCAN", "starting_structure": "a calculated one from the Alexandria database"}, "values": {"unscreened_plasma_energy_of_free_electrons_eV": 3.28, "lowest_plasmon_eV": 14.78, "interband_onset_eV": null, "reflectance_percent": {"450 nm": 58, "550 nm": 57, "633 nm": 59, "650 nm": 57}, "permittivity_at_633_nm": {"ε1": 17, "ε2": 37}, "dip_in_reflectance": {"wavelength_nm": 410, "reflectance_percent": 53}, "interband_ε2": {"0.5 eV": 51, "0.75 eV": 34, "1 eV": 23, "1.25 eV": 16, "1.5 eV": 19, "2 eV": 38, "3 eV": 19, "5 eV": 9.3}, "colour_CIELAB": {"L*": 81, "a*": 0, "b*": 0, "C*": 0}, "sunlight_absorbed_by_an_opaque_piece_percent": 45, "daylight_through_a_10_nm_film_percent": 13, "absorption_of_a_small_sphere_in_water_um2_per_um3": {"400 to 700 nm": 9.8, "700 to 1350 nm": 4.5}, "mean_interband_ε2_from_800_to_2500_nm": 26}, "ground_state": {"method": "r²SCAN", "program": "dft", "energy_above_hull_meV_per_atom": 94, "magnetic_order": "none"}, "notes_on_the_results": {"notes": ["The mean ε₁ first rises through zero at 0.90 eV, but with an ε₂ of 23 that is too damped to count as a plasmon. The lowest zero that is sharp, or has little loss, is the plasmon at 14.78 eV.", "Up to 8 eV, the mean ε₂ of the transitions between bands has a local peak of 37 at 2.0 eV. It is already over 1 at 0.3 eV, the lowest energy that is looked at, so no onset is given. A clear window, in which it stays under 1 just above the plasmon, is looked for only where the plasmon lies under 5 eV.", "Between 0.5 and 5 eV, a small sphere of it in water absorbs with its most prominent peak at 1.16 eV, where its cross-section for each volume is 5.6 μm² per μm³ and ε is 5.3 + 18i. By 5 eV that cross-section has risen further, to 47. The sphere's plasmon needs ε₁ near −3.5 and a small ε₂."]}, "run_times": {"this_property": ["r²SCAN single point with independent-particle optics (6 atoms, 8×8×8 k-mesh, 62 bands, k·p interpolation between the k-points): 23 s on 4 vCPUs (AMD EPYC)."]}}